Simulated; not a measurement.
{"formula": "Cs4GaCl5", "space_group": "I4", "property": "effective masses", "method": {"name": "r²SCAN+rVV10 without spin–orbit coupling or phonons, as the bare bands' conductivity masses, averaged over each edge's carriers at 300 K", "program": "The DFT code and BoltzTraP2 26.3.1", "known_error": "We have no test on bands as narrow as its holes', whose masses depend strongly on the functional, and whose real carriers often hop as small polarons, while in our tests the electrons' masses of 12 semiconductors were 8% off HSE06's."}, "notes": ["A carrier's mass is the harmonic mean over directions.", "The distance to the next band is the least at one k-point, among the states within 0.1 eV of the edge.", "Coordinates of k are in the reciprocal axes of the conventional cell.", "The remaining notes are on the crystal's structure and ground state.", "The gap of a halide in r²SCAN+rVV10 is typically 25 to 35% too narrow, by our tests."], "structure": {"cell": {"a": 10.51, "c": 6.867}, "sites": [["Cs", "8c", 0.0932, 0.2917, 0], ["Ga", "2a", 0, 0, 0.5329], ["Cl", "2a", 0, 0, 0.1756], ["Cl", "8c", 0.0904, 0.2827, 0.5018]], "relaxed_in": "r²SCAN+rVV10", "starting_structure": "a calculated one from the Alexandria database"}, "values": {"electron_mass_mₑ": 0.98, "electron_masses_by_direction_mₑ": {"in the ab plane": 11, "along c": 0.35}, "electron_density_of_states_mass_mₑ": 3.9, "effective_density_of_conduction_states_at_300_K_per_cm3": 2e+20, "conduction_bottom_at": "near k = (0.04, 0, 0.49)", "distance_to_the_next_conduction_band_eV": 0.29, "hole_mass_mₑ": 3.1, "hole_masses_by_direction_mₑ": {"in the ab plane": 34, "along c": 1.1}, "hole_density_of_states_mass_mₑ": 6.7, "effective_density_of_valence_states_at_300_K_per_cm3": 4.4e+20, "valence_top_at": "zone-boundary point k = (0.5, 0.5, 0.5)", "distance_to_the_next_valence_band_eV": 1.25}, "ground_state": {"method": "r²SCAN+rVV10", "program": "dft", "energy_above_hull_meV_per_atom": 106, "magnetic_order": "none"}, "run_times": {"this_property": ["r²SCAN+rVV10 single point with band energies, 2 runs (10 atoms, 32 k-points): 12 s (bands at 1 k-point) and 20 s (bands at 28 k-points) on 4 vCPUs (Intel Xeon).", "r²SCAN+rVV10 single point with band energies, 5 runs (10 atoms, 32 k-points): from 22 s (bands at 254 k-points) to 81 s (bands at 320 k-points) on 16 vCPUs (Intel Xeon), summing to 3.5 min.", "BoltzTraP2, band interpolation and Boltzmann transport (10 atoms, 4 bands, 693 irreducible k-points): 12 s on 4 vCPUs (AMD EPYC).", "Together these used 59 vCPU-minutes."]}}